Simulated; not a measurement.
{"formula": "NaLaNiWO6", "space_group": "P2_1/m", "property": "Bader charges", "method": {"name": "r²SCAN+U (U = 2.4 eV on Ni and 3 eV on W), with Bader's analysis of the density", "program": "our DFT code", "known_error": "In our tests on over 100 crystals, our DFT code's and VASP's mean charges of an element differed by 0.01 e in the median, and by about 0.3 e at most, in perchlorates, where our DFT code's match a calculation with all the electrons."}, "notes": ["Sites are numbered by element in the order of the structure's list, and are given only where an element's atoms differ by 0.05 e or more.", "A Bader charge is not an oxidation state: in a salt it's usually smaller, and in an alloy it also counts how the atoms share the space.", "Our own script averages the atoms' charges, and gives any maximum of the density on a bond between two like atoms of a non-metal or metalloid to those atoms.", "The values leave out spin–orbit coupling.", "The remaining notes are on the crystal's structure and ground state.", "In our tests on oxides of divalent Mn or Ni, the gap in r²SCAN with a U was mostly too narrow, by up to 1.8 eV.", "With spin–orbit coupling a gap in r²SCAN+U is usually too narrow, so it needn't be nearer the real one than the gap without.", "r²SCAN+U can choose the wrong magnetic order, or give one to a crystal that really has none."], "caution": "The crystal's structure or ground state is in some doubt; see the notes after the results.", "structure": {"cell": {"a": 5.529, "b": 5.503, "c": 7.837, "beta": 90.24}, "sites": [["Na", "2e", 0.2344, 0.25, 0.5], ["La", "2e", 0.2513, 0.25, -0.0014], ["Ni", "2e", 0.7476, 0.25, 0.7471], ["W", "2e", 0.7503, 0.25, 0.2707], ["O", "2e", 0.6661, 0.25, 0.4933], ["O", "2e", 0.8235, 0.25, 0.0069], ["O", "4f", 0.0148, 0.5058, 0.7192], ["O", "4f", 0.4914, 0.51, 0.7998]], "relaxed_in": "r²SCAN+U (U = 2.4 eV on Ni and 3 eV on W)", "starting_structure": "a calculated one from the Open Quantum Materials Database"}, "values": {"mean_charges_e": {"Na": 0.9, "La": 2.18, "Ni": 1.39, "W": 3.15, "O": -1.27}, "charges_of_unlike_sites_e": {"O1": -1.18, "O2": -1.34, "O3": -1.25, "O4": -1.29}, "mean_basin_volumes_Å3": {"Na": 8.5, "La": 17.1, "Ni": 8.6, "W": 8.6, "O": 12.7}}, "ground_state": {"method": "r²SCAN+U", "program": "our DFT code", "energy_above_hull_meV_per_atom": 0, "magnetic_order": "antiferromagnetic"}, "notes_on_the_results": {"notes": ["The remaining notes are on the crystal's structure and ground state.", "The ground state's band edges weren't searched for again with spin–orbit coupling, so its gap with that may be too wide."]}, "run_times": {"this_property": ["Our DFT code, r²SCAN+U single point with Bader charges (40 atoms, 80 k-points, spin-polarised): 90 s on 16 vCPUs (AMD EPYC)."]}}